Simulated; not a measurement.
{"formula": "ZnSc2O4", "space_group": "Fd-3m", "property": "lattice thermal conductivity", "of": {"temperature_K": 600}, "method": {"name": "the phonons' Boltzmann equation with three-phonon, four-phonon and isotope scattering, and wave-like tunnelling between branches, on forces from r²SCAN", "program": "The DFT code, phono3py 4.13 and FourPhonon 1.3, with our own scripts for the force constants", "known_error": "In our test of r²SCAN near 300 K on 7 crystals with such strongly damped phonons, it was typically a factor of 1.4 from the measured value, and mostly too low."}, "notes": ["The crystal is taken as perfectly ordered, and any mixing of its elements on one kind of site, as in a solid solution, would usually lower the conductivity, and greatly if their masses differ widely.", "The conductivity is a mean over directions, for the perfect lattice as it is at 0 K, whether or not that survives to this temperature.", "The force constants were fitted to the forces in 44 randomly displaced supercells, with Born charges found by perturbation theory with r²SCAN.", "The strongest bonds set the cubic forces' share, which says little of a loosely held atom.", "The carriers' medians are weighted by the heat that each mode carries, and that of the free path needn't be the product of the other two. These medians follow whichever modes still carry the heat, so more scattering can raise them.", "Branches are counted from the lowest at each wavevector.", "The phonons' mesh has 729 wavevectors, and a listed mode's share of the heat is that of all its equivalent wavevectors together. The modes nearest Γ also stand for the longer waves that the mesh misses, so their shares, and those of the lowest frequencies, depend on the mesh.", "Tunnelling between branches is in the conductivity, and is left out of the shares of the heat and of the medians.", "The grains' walls are taken to scatter every phonon.", "Wavevectors q are in the reciprocal axes of the conventional cell.", "The remaining notes are on the crystal's structure and ground state.", "The gap in r²SCAN is typically 20 to 30% too narrow, by our tests."], "caution": "Some of these results are doubtful; see the notes after them.", "structure": {"origin_choice": 2, "cell": {"a": 8.727}, "sites": [["Zn", "8a", 0.125, 0.125, 0.125], ["Sc", "16d", 0.5, 0.5, 0.5], ["O", "32e", 0.2587, 0.2587, 0.2587]], "relaxed_in": "r²SCAN", "starting_structure": "a calculated one from the Open Quantum Materials Database"}, "values": {"conductivity_W_per_m_K": 7.0, "isotopically_pure_conductivity_W_per_m_K": 7.0, "conductivity_in_100_nm_grains_W_per_m_K": 4.8, "frequency_below_which_heat_is_carried_in_100_nm_grains_cm-1": {"50%": 96, "90%": 245}, "percent_of_heat_by_the_lowest_three_branches_in_100_nm_grains": 67, "lattice_thermal_diffusivity_mm2_per_s": 2.1, "isochoric_heat_capacity_MJ_per_m3_K": 3.26, "heat_carriers": {"median_free_path_nm": 38, "median_speed_km_per_s": 3.9, "median_lifetime_ps": 9.7, "percent_of_heat_capacity_that_carries_half_the_heat": 0.5}, "frequency_below_which_heat_is_carried_cm-1": {"50%": 68, "90%": 217}, "percent_of_heat_by_frequency_cm-1": {"0 to 50": 20, "50 to 100": 47, "100 to 150": 15, "150 to 200": 5, "200 to 250": 8, "250 to 300": 1, "over 300": 5}, "percent_of_heat_by_branch": {"1": 28, "2": 28, "3": 22, "4": 2, "5": 2, "6": 1, "7 to 42": 18}, "modes_that_carry_the_most_heat": [{"branch": 3, "at": "q = (1/9, 1/9, 1/9)", "equivalent_wavevectors": 8, "frequency_cm-1": 59, "speed_km_per_s": 7.8, "lifetime_ps": 19, "percent_of_heat": 9.3}, {"branch": 3, "at": "q = (2/9, 0, 0)", "equivalent_wavevectors": 6, "frequency_cm-1": 63, "speed_km_per_s": 7.3, "lifetime_ps": 18, "percent_of_heat": 5.2}, {"branch": 1, "at": "q = (1/9, 1/9, 1/9)", "equivalent_wavevectors": 8, "frequency_cm-1": 29, "speed_km_per_s": 3.9, "lifetime_ps": 42, "percent_of_heat": 4.9}, {"branch": 2, "at": "q = (1/9, 1/9, 1/9)", "equivalent_wavevectors": 8, "frequency_cm-1": 29, "speed_km_per_s": 3.9, "lifetime_ps": 42, "percent_of_heat": 4.9}, {"branch": 1, "at": "q = (1/3, 1/9, 1/9)", "equivalent_wavevectors": 24, "frequency_cm-1": 58, "speed_km_per_s": 4.2, "lifetime_ps": 16, "percent_of_heat": 4.7}, {"branch": 2, "at": "q = (2/9, 0, 0)", "equivalent_wavevectors": 6, "frequency_cm-1": 39, "speed_km_per_s": 4.3, "lifetime_ps": 37, "percent_of_heat": 3.9}, {"branch": 1, "at": "q = (2/9, 0, 0)", "equivalent_wavevectors": 6, "frequency_cm-1": 39, "speed_km_per_s": 4.3, "lifetime_ps": 37, "percent_of_heat": 3.9}, {"branch": 2, "at": "q = (1/3, 1/9, 1/9)", "equivalent_wavevectors": 24, "frequency_cm-1": 59, "speed_km_per_s": 3.8, "lifetime_ps": 15, "percent_of_heat": 3.5}], "heat_capacity_weighted_anharmonic_linewidth_percent_of_frequency": 4.1, "cubic_forces_at_classical_thermal_displacements_percent_of_harmonic": 23, "four_phonon_percent_of_heat_carrying_phonons_scattering": 10, "tunnelling_percent_of_conductivity": 10}, "ground_state": {"method": "r²SCAN", "program": "dft", "energy_above_hull_meV_per_atom": 41, "magnetic_order": "none"}, "notes_on_the_results": {"notes": ["The conductivity would be 11% higher without four-phonon scattering, and unchanged in the relaxation-time approximation.", "Our own correction for the longest sound waves, which phono3py's mesh samples poorly, gives 14% of the conductivity.", "Tunnelling isn't calculated again for the mean values without four-phonon scattering, with one isotope of each element and in grains, but is held at 0.70 W/(m K).", "By the fitted force constants, the lowest optical mode at Γ is 116 cm⁻¹, with 88% of its kinetic energy on Sc and 12% on O; and the lowest mode of the waves that double the cell, at L, is 99 cm⁻¹, moving the atoms mostly across the wavevector, with 50% of its kinetic energy on Sc, 27% on Zn and 23% on O.", "At 600 K its phonons are strongly damped. Heat then also shifts their frequencies, which is left out, and can change the value by a third or more.", "A separate calculation of its harmonic spectrum, by frozen waves, found no imaginary mode at its own wavevectors."]}, "run_times": {"this_property": ["Drawing of randomly displaced supercells: 1 s on 4 vCPUs (AMD EPYC).", "r²SCAN single point, 30 runs: from 12 s (42 atoms, 4 k-points) to 28 s (70 atoms, 4 k-points) on 4 vCPUs (AMD EPYC), summing to 11 min.", "r²SCAN single point, 18 runs: from 9 s (56 atoms, 2×2×2 k-mesh) to 19 s (70 atoms, 12 k-points) on 16 vCPUs (AMD EPYC), summing to 3.8 min.", "r²SCAN DFPT permittivity and Born charges with their ground state (14 atoms, 4×4×4 k-mesh, further k-points of its own for the field's response): 38 s on 4 vCPUs (AMD EPYC 7R43).", "phono3py and FourPhonon, phonon Boltzmann transport with three-phonon scattering and randomly sampled four-phonon processes, after a fit of force constants to given forces (14 atoms, 729 three-phonon q-points): 84 s on 16 vCPUs (Intel Xeon).", "Together these used 2.1 vCPU-hours."]}}